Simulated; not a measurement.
{"formula": "Ba5IrBi2", "space_group": "Pnma", "property": "Mössbauer parameters", "of": {"nucleus": "193Ir"}, "method": {"name": "r²SCAN+rVV10", "program": "dft", "known_error": "These runs use's own PAW data, which differ from the ground state's."}, "notes": ["Spin–orbit coupling is left out, which can move the gradients at and beside Ir and Bi. In our tests it moved some heavy elements' by next to nothing, and Bi's in Bi₂Se₃ by over half."], "values": {"sites": {"Ir": {"isomer_shift_mm_per_s": 2.66, "quadrupole_splitting_mm_per_s": -4.47, "Vzz_1e21_V_per_m2": -29.0, "asymmetry": 0.02, "Vzz_axis": "at 82° to its shortest bond (to Ba)"}}}, "structure": {"cell": {"a": 13.774, "b": 10.21, "c": 8.932}, "sites": [["Ba", "4c", 0.0027, 0.25, 0.0425], ["Ba", "4c", 0.1928, 0.25, 0.6246], ["Ba", "4c", 0.3015, 0.25, 0.1424], ["Ba", "8d", 0.0713, 0.5126, 0.3163], ["Ir", "4c", 0.0126, 0.25, 0.4405], ["Bi", "8d", 0.1702, 0.0053, 0.9244]], "relaxed_in": "r²SCAN+rVV10", "starting_structure": "a guess, made by putting other elements into another crystal's structure, and relaxing or resizing it with learned potentials"}, "ground_state": {"method": "r²SCAN+rVV10", "program": "dft", "energy_above_hull_meV_per_atom": 0, "magnetic_order": "none"}, "notes_on_the_results": {"notes": ["The parameters are for atoms at rest. Velocities are for the γ ray of 73 keV. The splitting has the sign of eQVzz, for the ground level's tabulated quadrupole moment Q of +751 mb (Stone, IAEA, INDC(NDS)-0833, 2021).", "By Löwdin's projections in the DFT code, Ir's d orbitals hold 8.34 electrons, and dxy + dx²−y² − (dxz + dyz)/2 − dz² is 0.00, with z along the axis of Vzz. These counts move charge from anions to cations, so they compare only between sites with like neighbours, and to about 0.03 electron. A positive imbalance makes Vzz more positive, but uneven p orbitals, which aren't counted, often outweigh it.", "The isomer shift is against Ir metal, from the density at the nucleus by a straight line that is fitted to the measured shifts of 7 sites. So few sites make the known error itself unsure, and five of them are complex ions, which we calculated in salts of our own choice."]}, "run_times": {"this_property": ["r²SCAN+rVV10 single point with electric field gradients (32 atoms, 90 k-points): 4.5 min on 4 vCPUs (Intel Xeon).", "r²SCAN+rVV10 single point with electric field gradients on a coarser k-mesh as a check (32 atoms, 54 k-points): 2.6 min on 4 vCPUs (Intel Xeon).", "r²SCAN+rVV10 single point (32 atoms, 72 k-points): 2.7 min on 16 vCPUs (Intel Xeon).", "Together these used 71 vCPU-minutes."]}}